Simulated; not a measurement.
{"formula": "Al2SeO6", "space_group": "Pnnm", "property": "electronic permittivity and Born charges", "method": {"name": "HSE06 perturbation theory, with the ions held, on the structure from r²SCAN", "program": "dft", "known_error": "In our tests of HSE06 on 19 crystals without moments, the electronic permittivity was typically 2% from the measured one, and at worst 35% too low."}, "notes": ["The indices and the reflectance, at normal incidence, hold well below the gap and above the vibrations, and the polarisability is by Clausius and Mossotti's relation. A single permittivity is a mean over directions, and the single index and the reflectance follow from the mean electronic permittivity. The principal indices are listed lowest first, and the birefringence is their spread.", "Tensors have x along a and y in the plane of a and b, and a Born tensor is that of the atom at its site's listed position, with a row for each direction of the field. An element's sites are numbered in the structure's order.", "The structure's stability wasn't tested in HSE06.", "The remaining notes are on the crystal's structure and ground state.", "The gap in r²SCAN is typically 20 to 30% too narrow, by our tests."], "structure": {"cell": {"a": 4.474, "b": 4.775, "c": 7.928}, "sites": [["Al", "4e", 0, 0, 0.1912], ["Se", "2c", 0, 0.5, 0], ["O", "4g", 0.1995, 0.1852, 0], ["O", "8h", 0.2257, 0.6632, 0.163]], "relaxed_in": "r²SCAN", "starting_structure": "a calculated one from the Alexandria database"}, "values": {"electronic_permittivity": 3.32, "refractive_index": 1.82, "principal_refractive_indices": [1.746, 1.852, 1.867], "birefringence": 0.121, "reflectance_below_the_gap": 0.085, "electronic_polarisability_Å3_per_formula_unit": 8.82, "electronic_permittivity_tensor": [[3.05, 0, 0], [0, 3.49, 0], [0, 0, 3.43]], "born_charges_e": [{"site": "Al", "mean": 3.11, "tensor": [[2.76, 0.31, 0], [-0.09, 3.32, 0], [0, 0, 3.25]]}, {"site": "Se", "mean": 4.72, "tensor": [[4.18, 0.43, 0], [0.3, 4.77, 0], [0, 0, 5.2]]}, {"site": "O1", "mean": -1.69, "tensor": [[-1.22, 0.1, 0], [-0.14, -2.02, 0], [0, 0, -1.82]]}, {"site": "O2", "mean": -1.89, "tensor": [[-1.82, 0.16, -0.65], [0.09, -1.84, -0.3], [-0.59, -0.19, -2.01]]}]}, "ground_state": {"method": "r²SCAN", "program": "dft", "energy_above_hull_meV_per_atom": 38, "magnetic_order": "none"}, "run_times": {"this_property": ["HSE06 single point (18 atoms, 18 k-points): 10 s on 16 vCPUs (AMD EPYC).", "HSE06 DFPT permittivity and Born charges with their ground state (18 atoms, 18 k-points, further k-points of its own for the field's response): 42 s on 16 vCPUs (AMD EPYC).", "Together these used 14 vCPU-minutes."]}}